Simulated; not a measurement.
{"formula": "Nb2VRu", "space_group": "P4/mmm", "property": "plasma frequency and Fermi velocity", "method": {"name": "r²SCAN", "program": "The DFT code and BoltzTraP2 26.3.1", "known_error": "In our tests on 28 metals, its plasma frequencies missed the measured ones by 13% in the median and were mostly too high, most of all in the magnets Fe and FeSn, at 1.7 and 2.6 times the measured."}, "notes": ["BoltzTraP2 interpolated the bands from 726 irreducible k-points. The sums over the Fermi surface are at 300 K, without spin–orbit coupling. The plasma frequency is Drude's, unscreened. All electrons are taken to have one mean free path λ, which isn't calculated. Correlations that make electrons heavier are left out."], "values": {"plasma_frequency_eV": 5.19, "rms_fermi_velocity_1e5_m_per_s": 5.55, "resistivity_times_mean_free_path_1e-16_ohm_m2": 10.9, "lowest_plasma_frequency_eV": 4.48, "highest_plasma_frequency_eV": 5.51, "resistivity_times_mean_free_path_along_best_axis_1e-16_ohm_m2": 9.75, "resistivity_times_mean_free_path_along_worst_axis_1e-16_ohm_m2": 14.4}, "structure": {"cell": {"a": 3.14, "c": 6.35}, "sites": [["Nb", "2g", 0, 0, 0.2461], ["V", "1c", 0.5, 0.5, 0], ["Ru", "1d", 0.5, 0.5, 0.5]], "relaxed_in": "r²SCAN", "starting_structure": "a calculated one from the Alexandria database"}, "ground_state": {"method": "r²SCAN", "program": "dft", "energy_above_hull_meV_per_atom": 25, "magnetic_order": "none"}, "notes_on_the_results": {"notes": ["The plasma frequency is 5.51 eV in the ab plane and 4.48 along c, with a root mean square of 5.19. On their own k-mesh, these sums have 0.52 states per eV and atom at the Fermi level.", "The resistivity times λ is 9.75 × 10⁻¹⁶ Ω m² in the ab plane and 14.4 along c, with a harmonic mean of 10.9."]}, "run_times": {"this_property": ["r²SCAN single point with band energies, 5 runs (4 atoms, 726 k-points): from 9 s (bands at 126 k-points) to 11 s (bands at 726 k-points) on 4 vCPUs (AMD EPYC), summing to 49 s.", "BoltzTraP2, band interpolation and Boltzmann transport, 3 runs (4 atoms, 4 bands): from 5 s (126 irreducible k-points) to 7 s (726 irreducible k-points) on 4 vCPUs (Intel Xeon), summing to 18 s.", "Together these used 4.5 vCPU-minutes."]}}